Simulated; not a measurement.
{"formula": "MgBi2", "space_group": "C2/m", "property": "plasma frequency and Fermi velocity", "method": {"name": "r²SCAN+rVV10", "program": "The DFT code and BoltzTraP2 26.3.1", "known_error": "In our tests on 28 metals, its plasma frequencies missed the measured ones by 13% in the median and were mostly too high, most of all in the magnets Fe and FeSn, at 1.7 and 2.6 times the measured."}, "notes": ["BoltzTraP2 interpolated the bands from 826 irreducible k-points. The sums over the Fermi surface are at 300 K, without spin–orbit coupling. The plasma frequency is Drude's, unscreened. All electrons are taken to have one mean free path λ, which isn't calculated. Correlations that make electrons heavier are left out."], "caution": "The crystal's structure or ground state is in some doubt; see the notes after the results.", "structure": {"cell": {"a": 13.756, "b": 3.518, "c": 7.697, "beta": 108.8}, "sites": [["Mg", "4i", 0.2102, 0, 0.1531], ["Bi", "4i", 0.1572, 0, 0.5212], ["Bi", "4i", 0.4382, 0, 0.1408]], "relaxed_in": "r²SCAN+rVV10", "starting_structure": "a calculated one from the Materials Project"}, "values": {"plasma_frequency_eV": 5.27, "rms_fermi_velocity_1e5_m_per_s": 8.81, "resistivity_times_mean_free_path_1e-16_ohm_m2": 16.5, "lowest_plasma_frequency_eV": 2.86, "highest_plasma_frequency_eV": 7.07, "resistivity_times_mean_free_path_along_best_axis_1e-16_ohm_m2": 10.0, "resistivity_times_mean_free_path_along_worst_axis_1e-16_ohm_m2": 42.4}, "ground_state": {"method": "r²SCAN+rVV10", "program": "dft", "energy_above_hull_meV_per_atom": 147, "magnetic_order": "none"}, "notes_on_the_results": {"notes": ["The plasma frequency is 7.07 eV along b, 5.02 at 13° from [10−1] and 2.86 at 20° from [101], with a root mean square of 5.27. On their own k-mesh, these sums have 0.40 states per eV and atom at the Fermi level.", "The resistivity times λ is 10.0 × 10⁻¹⁶ Ω m² along b, 17.0 at 15° from [10−1] and 42.4 at 18° from [101], with a harmonic mean of 16.5.", "The remaining notes are on the crystal's structure and ground state.", "Another structure of this formula, one from the Materials Project in space group C2/m too but with its atoms arranged differently, lies 36 meV per atom below the crystal."]}, "run_times": {"this_property": ["r²SCAN+rVV10 single point with band energies, 5 runs (6 atoms, 288 k-points): from 11 s (bands at 320 k-points) to 15 s (bands at 826 k-points) on 16 vCPUs (AMD EPYC), summing to 65 s.", "BoltzTraP2, band interpolation and Boltzmann transport, 3 runs (6 atoms, 6 bands): from 13 s (352 irreducible k-points) to 16 s (826 irreducible k-points) on 4 vCPUs (AMD EPYC), summing to 45 s.", "Together these used 20 vCPU-minutes."]}}